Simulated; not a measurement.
{"formula": "CsTlFe2Cl6", "space_group": "C2/c", "property": "altermagnetism and spin splitting", "method": {"name": "r²SCAN+U+rVV10 (U = 2.5 eV on Fe)", "program": "dft", "known_error": "Its classing of a given order agreed with a second analysis for all 137 antiferromagnets in our tests, so it is as sure as the calculated order and structure."}, "notes": ["These values belong to the calculated collinear order, which may well not be the real one, and another order would have others.", "The values leave out spin–orbit coupling.", "The remaining notes are on the crystal's structure and ground state.", "In our tests on five chlorides and bromides, the gap in r²SCAN with a U was up to 1.5 eV too narrow.", "r²SCAN+U+rVV10 can choose the wrong magnetic order, or give one to a crystal that really has none."], "caution": "Some of these results are doubtful; see the notes after them.", "structure": {"cell": {"a": 14.374, "b": 12.029, "c": 7.215, "beta": 105.58}, "sites": [["Cs", "4e", 0, 0.1933, 0.25], ["Tl", "4e", 0, 0.6422, 0.25], ["Fe", "8f", 0.2263, 0.0857, 0.7574], ["Cl", "8f", 0.111, 0.4408, 0.1554], ["Cl", "8f", 0.1868, 0.2642, 0.6755], ["Cl", "8f", 0.1432, 0.0289, -0.009]], "relaxed_in": "r²SCAN+U+rVV10 (U = 2.5 eV on Fe)", "starting_structure": "a calculated one from the Alexandria database"}, "values": {"is_altermagnet": false, "largest_spin_moment_within_a_sphere_μB": 3.47, "best_other_order_less_best_altermagnet_meV_per_magnetic_atom": -0.4}, "ground_state": {"method": "r²SCAN+U+rVV10", "program": "dft", "energy_above_hull_meV_per_atom": 109, "magnetic_order": "antiferromagnetic"}, "notes_on_the_results": {"notes": ["In the calculated order, spins are opposed in all of the Fe–Fe pairs at 4.16 Å and in all at 5.20 Å. The real crystal's pattern can be another.", "It isn't an altermagnet, since an inversion takes one spin's atoms to the other's, which makes the two spins' bands the same at every k-point. Of the orders that were searched, the best altermagnet lies within 0.5 meV per Fe of it, which is too close to rank. That compares the best order of each sort on the structure and k-points of the search's rougher runs, and so leaves out what each gains by relaxing.", "The remaining notes are on the crystal's structure and ground state.", "The crystal's relaxation moved far from the starting structure."]}}